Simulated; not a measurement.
{"formula": "NiCu", "space_group": "P4/mmm", "property": "relaxed structure and formation energy", "method": {"name": "r²SCAN", "program": "dft", "known_error": "On magnetic metals in our tests, it missed measured formation enthalpies by 0.08 eV per atom and volumes by 2% on average. Its competing phases and elements may have used any of our builds. Put on one zero, their energies agreed within 0.13 meV per atom in nine of ten, but about one magnetic run in fifty ended in another state."}, "notes": ["A learned potential took the relaxation's first steps, and DFT finished it. No distortion of lower symmetry was looked for, except any that an order of spins or orbitals brings, so the crystal may be unstable against one.", "The hull is built from a list of measured and predicted phases of these elements, in the same method. Most of those were relaxed by a learned potential and then loosely by DFT, which in a few left the potential's cell as it was.", "In our tests the cohesive energies of 22 transition metals missed by 0.4 eV per atom on average, and a compound carries its elements' errors in proportion.", "The states at the Fermi level are averaged over about 0.1 eV.", "The formation energy is relative to ferromagnetic fcc Ni and fcc Cu."], "caution": "Some of these results are doubtful; see the notes after them.", "values": {"formation_energy_eV_per_atom": 0.08, "energy_above_hull_meV_per_atom": 80, "cohesive_energy_eV_per_atom": 4.19, "band_gap_eV": 0.0, "states_at_fermi_level_per_eV_per_atom": 0.92, "unenhanced_sommerfeld_coefficient_mJ_per_K2_per_mol_of_atoms": 2.17, "density_g_per_cm3": 9.32, "volume_Å3_per_atom": 10.89, "magnetic_order": "ferromagnetic", "kind_of_order_is_decided_in_this_method": true, "net_moment_μB_per_formula_unit": 0.37, "dimensions_of_bonding": 3, "is_polar": false, "nearest_neighbours_Å": {"Cu–Cu": 2.48, "Ni–Ni": 2.48}, "neighbours": {"Ni": "4 Ni at 2.48 Å and 8 Cu at 2.49 Å [cuboctahedron]", "Cu": "4 Cu at 2.48 Å and 8 Ni at 2.49 Å [cuboctahedron]"}, "lowest_mixture_of_other_formulas": [{"formula": "Cu", "share_of_atoms": 0.5}, {"formula": "Ni", "share_of_atoms": 0.5}], "energy_above_that_mixture_meV_per_atom": 80}, "structure": {"cell": {"a": 2.484, "c": 3.533}, "sites": [["Ni", "1a", 0, 0, 0], ["Cu", "1d", 0.5, 0.5, 0.5]], "relaxed_in": "r²SCAN", "before_relaxation": {"source": "a calculated one from the Alexandria database", "space_group": "Pm-3m", "cell": {"a": 2.834}, "sites": [["Ni", "1a", 0, 0, 0], ["Cu", "1b", 0.5, 0.5, 0.5]]}}, "notes_on_the_results": {"notes": ["The crystal's relaxation began in space group Pm-3m with 2 atoms in the primitive cell, and didn't keep that symmetry.", "Another structure of this formula, one from the Materials Project in space group R-3m, lies 41 meV per atom below the crystal. That structure has a formation energy of 0.039 eV per atom and 10.9 Å³ per atom, and is listed with 2 atoms in its primitive cell. On its own mesh of k-points, that structure's gap is zero in r²SCAN.", "DFT often gives a metal weak moments that the real one lacks, so this one's may not be real."]}, "run_times": {"relaxation_and_ground_state": ["The learned potential PET-OMat, first guess at the structure, which DFT may not use (2 atoms): 7 s on 4 vCPUs (Intel Xeon).", "r²SCAN single point, 10 runs: from 3 s (2 atoms, 500 k-points, spin-polarised) to 19 s (2 atoms, 9,386 k-points, spin-polarised) on 4 vCPUs (AMD EPYC), summing to 80 s.", "r²SCAN relaxation, 4 runs (2 atoms, spin-polarised): from 10 s (4,000 k-points, 4 steps) to 16 s (10,976 k-points, 4 steps) on 4 vCPUs (AMD EPYC), summing to 51 s.", "r²SCAN relaxation, 2 runs (4 atoms, 5,488 k-points, spin-polarised): 21 s (6 steps) and 43 s (12 steps) on 16 vCPUs (AMD EPYC).", "r²SCAN single point with band energies (2 atoms, 9,386 k-points, bands at 748 k-points, spin-polarised): 18 s on 4 vCPUs (AMD EPYC).", "Together these used 27 vCPU-minutes."]}}